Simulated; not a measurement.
{"formula": "Mn4Co3Ni", "space_group": "P4/mmm", "property": "orbital make-up of the electronic states", "method": {"name": "r²SCAN, with Löwdin's projections of the states", "program": "our DFT code", "known_error": "In our tests on 61 crystals, our DFT code and VASP agreed within 0.05 eV on a centre and 1 point on a share nine times in ten, but another choice of orbitals often changes a share by 10 to 60% of itself, and typically moves a centre by 0.1 eV, or by 0.3 for an early metal's d and 0.7 for a metal's p."}, "notes": ["Our DFT code projects the states on free atoms' orbitals, made orthogonal by Löwdin's method, and our own script averages over energy, so counts and shares are approximate.", "A shell's centre is the mean energy of the middle 80% of its filled states, over all its element's atoms, and its marks are the means around their 10% and 90% points. Its count includes its share of the bonds, so a formally empty shell has one too.", "Energies are from the Fermi level, and states are counted down to −12 eV. A shell may have gaps between its marks, so its centre is a mean and needn't be a level. Weight in a distant band can pull a mark far out, and the centre too.", "Densities of states are of both spins, and are converged to about 5%, except beside narrow peaks and in dips. Those at the Fermi level are averaged over about 0.1 eV, so beside a steep edge they take in its tail.", "The rest of the states lies in shells that aren't named, such as most elements' outer s, or in no orbital, as between the atoms. Most metals' empty p shells aren't projected on, so their neighbours' counts and shares take in part of that weight.", "The remaining notes are on the crystal's structure and ground state.", "r²SCAN puts the magnetic metals Cr, Fe and Co too low in energy beside many of their compounds, so one that has been made can seem unstable, most of all where that element is among its competing phases.", "r²SCAN can give a metal moments that are too large, or that the real one lacks, and can choose the wrong order.", "r²SCAN's large moments on Mn made several metals' volumes over 5% too large in our tests."], "structure": {"cell": {"a": 2.859, "c": 11.462}, "sites": [["Mn", "2g", 0, 0, 0.1233], ["Mn", "2g", 0, 0, 0.3701], ["Co", "1c", 0.5, 0.5, 0], ["Co", "2h", 0.5, 0.5, 0.2464], ["Ni", "1d", 0.5, 0.5, 0.5]], "relaxed_in": "r²SCAN", "starting_structure": "a guess, made by putting other elements into another crystal's structure, and relaxing or resizing it with learned potentials"}, "values": {"filled_shells": {"Mn 3d": {"electrons_per_atom": 5.7, "centre_eV": -2.18, "lower_mark_eV": -4.2, "upper_mark_eV": -0.7}, "Co 3d": {"electrons_per_atom": 7.9, "centre_eV": -1.8, "lower_mark_eV": -3.8, "upper_mark_eV": -0.6}, "Ni 3d": {"electrons_per_atom": 8.8, "centre_eV": -2.53, "lower_mark_eV": -4.2, "upper_mark_eV": -1.3}}, "states_at_the_fermi_level_per_eV_per_atom": 0.64, "mean_states_per_eV_per_atom_in_ranges_from_the_fermi_level": {"−1.5 to 0 eV": 1.93, "−0.3 to 0 eV": 0.66, "0 to 0.3 eV": 0.52, "0 to 1.5 eV": 0.38}, "shares_at_the_fermi_level_percent": {"Co 3d": 43, "Mn 3d": 42, "Ni 3d": 2, "the rest": 13}, "states_at_the_fermi_level_per_eV_per_atom_of_its_element": {"Mn 3d": 0.54, "Co 3d": 0.73, "Ni 3d": 0.12}}, "ground_state": {"method": "r²SCAN", "program": "our DFT code", "energy_above_hull_meV_per_atom": 50, "magnetic_order": "ferromagnetic"}, "notes_on_the_results": {"notes": ["Within 1.5 eV of the Fermi level the density of states, per eV and atom and averaged over about 0.1 eV, is highest (3.04) at −1.00 eV. Within 1.5 eV of the Fermi level it is lowest (0.20) at +0.50 eV."]}, "run_times": {"this_property": ["Our DFT code, r²SCAN single point with density of states (8 atoms, 432 k-points, 3,174-point k-mesh for the density of states, spin-polarised): 39 s on 16 vCPUs (AMD EPYC)."]}}